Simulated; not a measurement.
{"subject": "Diffusion of one Cu adatom on Cu(100) with a quarter monolayer of S", "series": ["Adatoms on Cu(100) with a quarter monolayer of S, in which the adatom changes", "Cu adatoms on Cu(100), with a quarter monolayer of an adsorbate, in which the adsorbate changes"], "substrate": "The cell has Cu₈₀S₄ and one adatom, in 10.07 × 10.07 Å at 90°, and is 24.2 Å high. It was cut from the fcc crystal (a = 3.561 Å in r²SCAN+rVV10), with close-packed rows along x, and its lowest 32 atoms are held. The added element's arrangement is a chosen model, p(2×2) and begun in the fourfold hollows, and wasn't compared with others, such as mixed, clustered or misfitted ones. The clean slab was relaxed in each semilocal method, also from one random shake, which found nothing lower by over 0.02 eV. No other reconstruction was tried, whatever the real face does.", "method": {"r²SCAN+rVV10": "Plane-wave PAW in the DFT code, with a cutoff of 450 eV (the middle of a smooth one), 3 × 3 k-points centred on Γ, Gaussian smearing of 0.15 eV extrapolated to zero, and a dipole correction. Sites and saddles were run without spin, unless a test of each found a lower magnetic state. Each site and saddle is converged to 0.03 eV/Å on DFT's own forces, and each saddle's DFT curvature along its path is negative or nearly zero, unless a doubt says otherwise. Forces had an SCF tolerance of 1e-6 eV an atom, which is looser than the default. Each energy had the default, and the program's search for lower electronic states.", "PBEsol": "Converged in the same way at its own lattice constant (+0.1%), with a cutoff of 420 eV. Its points began at r²SCAN+rVV10's, and it had no search of its own for other sites or paths.", "RPBE": "Converged in the same way at its own lattice constant (+3.2%), with a cutoff of 420 eV. Its points began at r²SCAN+rVV10's, and it had no search of its own for other sites or paths.", "search": "The learned potential PET-MAD-S v1.6.0, corrected to this case's 10 r²SCAN+rVV10 points, proposed the structures. From 10 unlike places it found 2 sites and traced 2 paths between sites. Exchange with the surface's atoms isn't covered. Every energy here is DFT's, but which sites a saddle joins, and the stability of each point in other directions, rest on that corrected potential.", "left_out": "The energies have no zero-point or thermal part, and no spin–orbit coupling. The cell is neutral, and the surface has no defects but those named."}, "known_errors": ["No measurement on a strained, capped, alloyed or partly covered metal was compared. Against 87 measured barriers on flat faces, mostly of metals, r²SCAN+rVV10's median error is 26% (0.08 eV), more often too high than too low, which misses our mark of 20%. Between cases that share an adatom or a substrate and differ by over 0.1 eV, it has the right order in 169 of 186 pairs, with a mean error of 47% of the mean difference. The measurements have errors too, and those of different laboratories sometimes differ severalfold. On the 67 that all three have, the median errors are 25% in r²SCAN+rVV10, 26% in PBEsol and 19% in RPBE.", "Against 26 measured adsorption energies of metal atoms, nearly all on metals, r²SCAN+rVV10's median error is 26% (0.53 eV; always guessing the measured median gives 15%), and it binds too strongly in 21. That misses our mark of 10%.", "A harder search from other starts, begun on another potential, was made for 24 random cases of this sort. It changed none of 31 barriers by over 0.03 eV, and 2 more had a value in only one of the searches. Rearranged structures are only met by chance, and it met one over 0.1 eV below the usual search's lowest in 1 of those cases. In one its lowest site was 1.6 eV (20%) higher.", "In 15 random cases on flat metals, two more layers with a finer k-mesh and more vacuum changed barriers by a mean of 0.01 eV (2% of their mean size) and at most 0.03 eV, and adsorption energies by a mean of 0.04 eV (1% or less of their mean size) and at most 0.14 eV. In 1 case the larger cell gave no barrier. In one more the two cells' lowest sites were unlike structures, 2.8 eV apart.", "In 11 random cases on flat metals, a wider cell changed barriers by a mean of 0.01 eV (3% of their mean size) and at most 0.07 eV, and adsorption energies by a mean of 0.04 eV (1% of their mean size) and at most 0.11 eV. In one more the two cells' lowest sites were unlike structures, 1.1 eV apart."], "meanings": "An adsorption energy is from the clean slab and the free atom, and is negative where the atom binds. A barrier for hopping is the highest saddle on the lowest route that was found from the adatom's lowest site to a copy of it, less that site's energy. A structure counts as rearranged, and not as a site, if an atom of the slab has left its place, or if the adatom lies over 2 Å below where it would touch the slab from above (by covalent radii). The capping S isn't counted in that height, so a site may lie between the caps or under them. At a site the S may have moved to the next hollow, but not off the slab.", "energies_eV": {"barrier for hopping, in the easiest direction": {"r²SCAN+rVV10": 0.808, "PBEsol": 0.822, "RPBE": 0.699}, "adsorption energy": {"r²SCAN+rVV10": -3.517, "PBEsol": -3.442, "RPBE": -2.464}}, "agreement_between_methods": ["The barrier for hopping spans 0.123 eV among these 3 methods, or 16% of their mean size.", "The adsorption energy spans 1.053 eV among these 3 methods, or 34% of their mean size.", "They agree on the sign of each energy that more than one of them gives."], "rates_per_second": {"about": "At 25, 100, 250 and 400 °C, for crossing one copy of that saddle from the site that its barrier counts from, by transition-state theory with no tunnelling or recrossing. Every method takes r²SCAN+rVV10's prefactors, which treat the adatom alone, on a held slab, as a quantum harmonic oscillator. The prefactors haven't been checked against measurements, and an error of 0.1 eV in a barrier changes a rate 49-fold at 25 °C and 5.6-fold at 400 °C.", "hopping, in the easiest direction": {"prefactor": "5.2e12, 5.1e12, 5.1e12, 5.1e12 (from vibrations of 3.6, 4.5 and 5.9 THz at the site, and 3.3 and 5.6 THz across the saddle)", "r²SCAN+rVV10": "1.1e-1, 6.3e1, 8.4e4, 4.5e6", "PBEsol": "6.6e-2, 4.0e1, 6.1e4, 3.5e6", "RPBE": "7.9e0, 1.9e3, 9.4e5, 3.0e7", "fastest_over_slowest": "1.2e2, 46, 15, 8.3"}}, "routes_in_r²SCAN+rVV10": {"barrier for hopping, in the easiest direction": "Routes of this height span the whole plane. On the corrected potential one of them has 2 moves, of 2.5 and 2.5 Å, and advances by (0.0, -5.0) Å."}, "sites_and_saddles_in_r²SCAN+rVV10": {"lowest site": {"place": "a fourfold hollow", "nearest_neighbours_A": "2 S at 2.30, 4 Cu at 2.48", "height_over_the_clean_slab's_outermost_atom_A": 0.28, "most_displaced_atom_of_the_slab": "S, by 0.27 Å", "adatom's_Bader_charge_e": 0.4, "adatom's_Hirshfeld_moment_muB": 0.0, "change_in_the_work_function_eV": -0.29, "atoms_around_the_adatom_A": "Cu 0.00 0.00 0.00; S -2.29 0.00 -0.12; S 2.29 0.00 -0.13; Cu -1.26 -1.32 -1.67; Cu 1.26 -1.32 -1.68; Cu 1.26 1.33 -1.68; Cu -1.26 1.33 -1.67; Cu 0.00 0.00 -3.43"}, "saddle of the hop": {"energy_over_the_lowest_site_eV": 0.808, "place": "0.3 Å from a bridge", "nearest_neighbours_A": "1 Cu at 2.27, 1 S at 2.37, 1 Cu at 2.40", "height_over_the_clean_slab's_outermost_atom_A": 0.45, "most_displaced_atom_of_the_slab": "Cu, by 0.27 Å", "adatom's_Bader_charge_e": 0.33, "adatom's_Hirshfeld_moment_muB": 0.0, "change_in_the_work_function_eV": -0.37, "adatom's_rough_share_of_the_motion_along_the_path": 0.91, "atoms_around_the_adatom_A": "Cu 0.00 0.00 0.00; Cu 0.96 -0.08 -2.05; S 2.00 -1.23 -0.34; Cu -1.56 -0.08 -1.82; Cu 0.89 2.35 -1.73; S -2.80 -1.33 -0.40; Cu 0.91 -2.62 -1.79; Cu -1.56 2.37 -1.73; Cu -1.59 -2.64 -1.79; Cu -0.36 1.19 -3.57; Cu 3.44 -0.10 -1.78; Cu -0.36 -1.39 -3.63"}, "other site 1": {"energy_over_the_lowest_site_eV": 0.353, "place": "a fourfold hollow", "nearest_neighbours_A": "4 Cu at 2.39", "height_over_the_clean_slab's_outermost_atom_A": 0.27, "most_displaced_atom_of_the_slab": "S, by 0.04 Å", "adatom's_Bader_charge_e": 0.14, "adatom's_Hirshfeld_moment_muB": 0.0, "change_in_the_work_function_eV": -0.32, "atoms_around_the_adatom_A": "Cu 0.00 0.00 0.00; Cu -1.25 -1.25 -1.61; Cu 1.25 -1.25 -1.61; Cu 1.25 1.25 -1.61; Cu -1.25 1.25 -1.61; Cu 0.00 0.00 -3.35; S -2.54 -2.53 -0.25; S 2.54 -2.54 -0.25; S -2.54 2.54 -0.25; S 2.54 2.54 -0.25"}}, "clean_surface": {"work_function_eV": {"r²SCAN+rVV10": 5.3, "PBEsol": 5.19, "RPBE": 5.06}}, "free_atom": {"moment_muB": {"r²SCAN+rVV10": 1.0, "PBEsol": 1.0, "RPBE": 1.0}}, "run_times": ["r²SCAN+rVV10 relaxation of a bulk metal in the DFT code (1 atoms): 8 s on 8 vCPUs (AMD EPYC).", "r²SCAN+rVV10 relaxation of a clean slab (84 atoms): 412 s on 16 vCPUs (AMD EPYC).", "search for sites and paths on the learned potential PET-MAD-S v1.6.0 (85 atoms): 251 s on 8 vCPUs (AMD EPYC).", "r²SCAN+rVV10 single points that steer the search in the DFT code, 2 runs (85 atoms): 81 to 163 s each on 16 vCPUs (AMD EPYC).", "search for sites and paths on the learned potential PET-MAD-S v1.6.0, corrected to the DFT points so far, 3 runs (85 atoms): 180 to 542 s each on 8 vCPUs (AMD EPYC).", "r²SCAN+rVV10 points that settle a minimum, and its search for lower states, in the DFT code, 2 runs (85 atoms): 600 to 649 s each on 16 vCPUs (AMD EPYC).", "r²SCAN+rVV10 points that settle a saddle, and its search for lower states, in the DFT code (85 atoms): 839 s on 16 vCPUs (Intel Xeon 6975P-C).", "r²SCAN+rVV10 single point of a clean slab, with the search for lower states, in the DFT code (84 atoms): 518 s on 16 vCPUs (AMD EPYC).", "r²SCAN+rVV10 states of a free atom in the DFT code (1 atoms): 31 s on 8 vCPUs (AMD EPYC).", "r²SCAN+rVV10 single points for the adatom's vibrations in the DFT code, 2 runs (85 atoms): 313 to 381 s each on 16 vCPUs (AMD EPYC).", "PBEsol relaxation of a bulk metal in the DFT code (1 atoms): 7 s on 8 vCPUs (AMD EPYC).", "PBEsol relaxation of a clean slab, 2 runs (84 atoms): 27 to 349 s each on 16 vCPUs (AMD EPYC).", "PBEsol single point of a clean slab, with the search for lower states, in the DFT code (84 atoms): 480 s on 16 vCPUs (AMD EPYC).", "PBEsol states of a free atom in the DFT code (1 atoms): 11 s on 8 vCPUs (AMD EPYC).", "PBEsol points that settle a minimum, and its search for lower states, in the DFT code (85 atoms): 340 s on 16 vCPUs (AMD EPYC).", "PBEsol points that settle a saddle, and its search for lower states, in the DFT code (85 atoms): 611 s on 16 vCPUs (Intel Xeon Platinum 8488C).", "RPBE relaxation of a bulk metal in the DFT code (1 atoms): 6 s on 8 vCPUs (AMD EPYC).", "RPBE relaxation of a clean slab, 2 runs (84 atoms): 31 to 368 s each on 16 vCPUs (AMD EPYC).", "RPBE single point of a clean slab, with the search for lower states, in the DFT code (84 atoms): 488 s on 16 vCPUs (AMD EPYC).", "RPBE states of a free atom in the DFT code (1 atoms): 11 s on 8 vCPUs (AMD EPYC).", "RPBE points that settle a minimum, and its search for lower states, in the DFT code (85 atoms): 497 s on 16 vCPUs (AMD EPYC).", "RPBE points that settle a saddle, and its search for lower states, in the DFT code (85 atoms): 547 s on 16 vCPUs (Intel Xeon)."]}